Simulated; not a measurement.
{"formula": "C8H10Cl2O2Ru", "space_group": "P-1", "property": "Bader charges", "method": {"name": "r²SCAN+rVV10, with Bader's analysis of the density", "program": "our DFT code", "known_error": "In our tests on over 100 crystals, our DFT code's and VASP's mean charges of an element differed by 0.01 e in the median, and by about 0.3 e at most, in perchlorates, where our DFT code's match a calculation with all the electrons."}, "notes": ["Sites are numbered by element in the order of the structure's list, and are given only where an element's atoms differ by 0.05 e or more.", "A Bader charge is not an oxidation state: in a salt it's usually smaller, and in an alloy it also counts how the atoms share the space.", "Our own script averages the atoms' charges, and gives any maximum of the density on a bond between two like atoms of a non-metal or metalloid to those atoms.", "The remaining notes are on the crystal's structure and ground state.", "In a crystal of molecules, the gap in r²SCAN+rVV10 was typically 35 to 45% narrower than by G₀W₀ in our tests."], "values": {"mean_charges_e": {"Ru": 0.97, "H": 0.14, "C": 0.13, "O": -1.16, "Cl": -0.57}, "charges_of_unlike_sites_e": {"H1": 0.14, "H2": 0.59, "H3": 0.12, "H4": 0.09, "H5": -0.01, "H6": 0.07, "H7": 0.15, "H8": 0.1, "H9": 0.05, "H10": 0.14, "C1": -0.1, "C2": 0.54, "C3": -0.08, "C4": 0.58, "C5": 0.42, "C6": -0.1, "C7": -0.1, "C8": -0.09, "Cl1": -0.52, "Cl2": -0.63}, "mean_basin_volumes_Å3": {"Ru": 14.2, "H": 5.5, "C": 8.9, "O": 15.0, "Cl": 28.4}}, "structure": {"cell": {"a": 5.94, "b": 9.633, "c": 9.606, "alpha": 115.67, "beta": 108.65, "gamma": 93.11}, "sites": [["Ru", "2i", 0.1107, 0.2176, 0.1062], ["H", "2i", 0.0072, 0.4931, 0.3592], ["H", "2i", 0.1626, 0.8226, 0.3216], ["H", "2i", 0.1217, 0.5372, 0.1495], ["H", "2i", 0.1845, 0.0928, 0.4307], ["H", "2i", 0.2159, 0.3411, 0.7729], ["H", "2i", 0.2236, 0.1401, 0.7156], ["H", "2i", 0.3859, 0.774, 0.848], ["H", "2i", 0.4395, 0.41, 0.053], ["H", "2i", 0.4543, 0.2334, 0.5976], ["H", "2i", 0.5095, 0.1815, 0.3606], ["C", "2i", 0.1481, 0.442, 0.3197], ["C", "2i", 0.1513, 0.2197, 0.6678], ["C", "2i", 0.217, 0.469, 0.2039], ["C", "2i", 0.2634, 0.3457, 0.3853], ["C", "2i", 0.2554, 0.2088, 0.5413], ["C", "2i", 0.3959, 0.3981, 0.149], ["C", "2i", 0.4345, 0.2664, 0.3246], ["C", "2i", 0.4987, 0.2947, 0.2078], ["O", "2i", 0.1073, 0.8217, 0.4066], ["O", "2i", 0.1832, 0.327, 0.4919], ["Cl", "2i", 0.1468, 0.9814, 0.8835], ["Cl", "2i", 0.2517, 0.7868, 0.1044]], "relaxed_in": "r²SCAN+rVV10", "starting_structure": "a measured one from the Crystallography Open Database"}, "ground_state": {"method": "r²SCAN+rVV10", "program": "our DFT code", "energy_above_hull_meV_per_atom": 176, "magnetic_order": "none"}, "run_times": {"this_property": ["Our DFT code, r²SCAN+rVV10 single point with Bader charges (46 atoms, 96 k-points): 38 s on 16 vCPUs (AMD EPYC)."]}}